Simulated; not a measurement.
{"reaction": "SnH3(OiPr) → SnH2(OiPr) + H", "what": "Loss of H from trihydrido(isopropoxo)tin as a radical, in the gas", "ligands": {"OiPr": "isopropoxo"}, "about": "Each species is calculated as one uncharged molecule in vacuum, in its lowest form found, whatever its form in a real solid, liquid or vapour. Molecules are chosen to fill series, and some have never been made.", "series": ["Loss of H from MH3(OiPr) as a radical, in the gas", "Loss of X from Sn(OiPr)X3 as a radical, in the gas", "Loss of H from SnH3Z as a radical, in the gas"], "method": {"program": "The DFT code, in Gaussian basis sets, with all electrons and scalar relativity (X2C).", "structures": "Shapes, conformers and spins were searched with the learned potential OrbMol-v2. The lowest few of each spin were then relaxed in PBE0-D3(BJ), which also gave the harmonic vibrations. That used x2c-TZVPPall on C and H, and the energies' basis on other atoms.", "energies": "Single points on those structures, each with a search for lower electronic states, in x2c-TZVPPall (quadruple zeta from K on) with added diffuse functions, and with no counterpoise correction. Open shells are unrestricted, and so is a singlet where that lowers it. Each species has the spin that is lowest in ωB97M-V, which is the main method. ωB97M(2) is a double hybrid.", "CCSD(T)": "On restricted Hartree–Fock orbitals, in x2c-TZVPPall, plus MP2's change on going to x2c-QZVPPall with added diffuse functions. Hf to Hg instead have cc-pwCVTZ-PP and cc-pwCVQZ-PP, with core potentials. The valence is correlated, with any shells just under it, and the rest is frozen. It isn't extrapolated to a complete basis.", "thermal_terms": "An ideal gas at 1 bar, of rigid rotors with PBE0-D3(BJ)'s unscaled harmonic vibrations. The entropy of modes under about 100 cm⁻¹ is damped by Grimme's formula. Only one conformer counts, so entropies and free energies of floppy molecules are rough. All the methods share these terms, and the spin–orbit shift.", "charges_and_bond_orders": "Intrinsic charges and spin populations come from the DFT code's own form of intrinsic atomic orbitals, and bond orders are Wiberg–Mayer indices in similar orbitals.", "spin_orbit_coupling": "Its shift is that of self-consistent two-component PBE0, in a triple-zeta basis with spin–orbit core potentials on heavy atoms. A light degenerate radical has its first-order lowering instead, and a free F, Cl or Br atom has its hydride's shift plus that lowering (an atom's from the DFT code's built-in PBE atom)."}, "check_against_measurements": "On 36 measured main-group bond enthalpies (nearly all to H, halogens or alkyls, and none of them to Ga or In), ωB97M-V is off by a mean of 10 kJ/mol (3.1%), and passes the marks that were set beforehand. Its changes between like molecules are 18% off, and 40 of the 40 clear ones have the right sign. The other methods' mean errors are PBE0-D3(BJ) 4.7% on 39, r²SCAN-D4 5.4% on 39, ωB97M(2) 3.3%, CCSD(T) 3.3% on 38. Cases that the two ωB97M functionals were probably fitted to don't count for those.", "check_of_the_search": "Of 139 random reactions that were searched again, with 2.5 times the effort and other random starts, 0 of 263 species and 2 of 32 saddles came out over 4 kJ/mol lower. The largest fall in a barrier was 41 kJ/mol (13%). The reaction enthalpies moved by a mean of 0.1 kJ/mol (0.04%). That leaves out 1 whose repeat hadn't ended.", "products_less_reactants": {"enthalpy_at_298_K_kJ_per_mol": {"ωB97M-V": 308.3, "PBE0-D3(BJ)": 295.5, "r²SCAN-D4": 293.6, "ωB97M(2)": 310.5, "CCSD(T)": 312.1}, "agreement": "The 5 values agree on its sign. They span 18 kJ/mol, or 6% of ωB97M-V's.", "its_parts_kJ_per_mol": {"ωB97M-V electronic energy": 324.3, "spin–orbit shift": -0.2, "PBE0-D3(BJ) zero-point energy": -21.2, "heating to 298 K": 5.4}, "PBE0-D3(BJ)_entropy_at_298_K_J_per_mol_K": 117, "ωB97M-V_Gibbs_energy_at_1_bar_kJ_per_mol": {"298 K": 274, "500 K": 249, "700 K": 224}, "D3(BJ)_dispersion's_part_of_PBE0's_value_kJ_per_mol": 1.4}, "the_broken_bond_in_PBE0-D3(BJ)": {"ligand": "H", "distances_Å": {"Sn–H": 1.712}, "bond_order": 0.92, "relaxed_force_constant_N_per_m": 217, "ligand's_intrinsic_charge_e": -0.16, "ligand's_Bader_charge_e": -0.35, "electronic_energy_to_part_the_unrelaxed_fragments_kJ_per_mol": 317, "their_relaxation_afterwards_kJ_per_mol": {"the rest": -7, "the ligand": 0}}, "ceilings_on_the_rate": {"method": "A rough ceiling, as no path was searched: the equilibrium constant, times the rate at which the two products would rejoin if every collision of hard spheres 5 Å across did so, and at most kT/h. A barrier to rejoining, a change of spin or the need to line up makes the real rate lower, perhaps by powers of ten. It's the forward rate alone, in the high-pressure limit, so a small molecule at a reactor's pressure can be far slower, and a surface far faster. The rates aren't checked against measurements, and an error of 10 kJ/mol changes one 8-fold at 300 °C. The methods share their entropies, whose error can be tenfold too, and isn't in the spread.", "200 °C": {"log10_of_the_rate_per_s": {"ωB97M-V": -17.3, "PBE0-D3(BJ)": -15.9, "r²SCAN-D4": -15.7, "ωB97M(2)": -17.5, "CCSD(T)": -17.7}, "spread_across_methods_in_powers_of_ten": 2.0, "in_ωB97M-V": {"set_by": "the products' parting", "ΔH_kJ_per_mol": 310, "log10_of_the_prefactor_of_exp(−ΔH/RT)_per_s": 17.0}}, "300 °C": {"log10_of_the_rate_per_s": {"ωB97M-V": -11.3, "PBE0-D3(BJ)": -10.2, "r²SCAN-D4": -10.0, "ωB97M(2)": -11.5, "CCSD(T)": -11.7}, "spread_across_methods_in_powers_of_ten": 1.7, "in_ωB97M-V": {"set_by": "the products' parting", "ΔH_kJ_per_mol": 311, "log10_of_the_prefactor_of_exp(−ΔH/RT)_per_s": 17.0}}, "400 °C": {"log10_of_the_rate_per_s": {"ωB97M-V": -7.1, "PBE0-D3(BJ)": -6.1, "r²SCAN-D4": -6.0, "ωB97M(2)": -7.3, "CCSD(T)": -7.4}, "spread_across_methods_in_powers_of_ten": 1.4, "in_ωB97M-V": {"set_by": "the products' parting", "ΔH_kJ_per_mol": 312, "log10_of_the_prefactor_of_exp(−ΔH/RT)_per_s": 17.0}}}, "species": [{"species": "SnH3(OiPr)", "name": "trihydrido(isopropoxo)tin", "formula": "C3H10OSn", "spin": "singlet", "starts_relaxed": {"by the learned potential": 24, "by DFT, until clearly higher": 3}, "in_PBE0-D3(BJ)": {"bonds_to_the_centre": [{"ligand": "H", "count": 2, "distances_Å": {"Sn–H": 1.712}, "bond_order": 0.92, "relaxed_force_constant_N_per_m": 217, "ligand's_intrinsic_charge_e": -0.16}, {"ligand": "H", "count": 1, "distances_Å": {"Sn–H": 1.701}, "bond_order": 0.94, "relaxed_force_constant_N_per_m": 226, "ligand's_intrinsic_charge_e": -0.13}, {"ligand": "OiPr", "count": 1, "distances_Å": {"Sn–O": 1.97}, "bond_order": 0.73, "relaxed_force_constant_N_per_m": 313, "ligand's_intrinsic_charge_e": -0.49}], "angles_degrees": {"H–Sn–H": [111, 112, 114], "H–Sn–O": [104, 107, 109]}, "centre's_charge_e": {"intrinsic": 0.93, "Bader": 1.67}, "dipole_moment_D": 1.26, "highest_filled_level_eV": -7.44, "orbital_gap_eV": 7.0, "zero_point_energy_kJ_per_mol": 309.3, "entropy_at_298_K_J_per_mol_K": 380, "strongest_harmonic_infrared_bands_[cm⁻¹,km/mol]": [[684, 161], [703, 170], [1166, 89], [1933, 252], [1972, 135]], "atoms_Å": "Sn 0.000 0.000 0.000; H 0.626 -1.444 -0.674; H -1.550 0.403 -0.575; H 1.105 1.294 -0.167; C -0.037 -1.472 3.979; C 0.608 -1.161 2.644; C 1.951 -0.473 2.815; O -0.297 -0.356 1.915; H -1.001 -1.959 3.830; H -0.203 -0.547 4.535; H 0.599 -2.128 4.576; H 0.772 -2.112 2.110; H 1.819 0.482 3.327; H 2.635 -1.091 3.400; H 2.428 -0.278 1.850"}}, {"species": "SnH2(OiPr)", "name": "dihydrido(isopropoxo)tin", "formula": "C3H9OSn", "spin": "doublet", "⟨S²⟩_in_ωB97M-V": 0.753, "starts_relaxed": {"by the learned potential": 32, "by DFT, until clearly higher": 3}, "in_PBE0-D3(BJ)": {"bonds_to_the_centre": [{"ligand": "H", "count": 1, "distances_Å": {"Sn–H": 1.737}, "bond_order": 0.92, "relaxed_force_constant_N_per_m": 190, "ligand's_intrinsic_charge_e": -0.15}, {"ligand": "H", "count": 1, "distances_Å": {"Sn–H": 1.726}, "bond_order": 0.94, "relaxed_force_constant_N_per_m": 198, "ligand's_intrinsic_charge_e": -0.13}, {"ligand": "OiPr", "count": 1, "distances_Å": {"Sn–O": 1.976}, "bond_order": 0.82, "relaxed_force_constant_N_per_m": 301, "ligand's_intrinsic_charge_e": -0.44}], "angles_degrees": {"H–Sn–H": [112], "H–Sn–O": [102, 104]}, "centre's_charge_e": {"intrinsic": 0.72, "Bader": 1.28}, "centre's_intrinsic_spin_population": 0.74, "dipole_moment_D": 1.19, "highest_filled_level_eV": -6.05, "orbital_gap_eV": 2.92, "zero_point_energy_kJ_per_mol": 288.1, "entropy_at_298_K_J_per_mol_K": 382, "strongest_harmonic_infrared_bands_[cm⁻¹,km/mol]": [[664, 95], [1004, 77], [1160, 132], [1789, 132], [1854, 231]], "atoms_Å": "Sn 0.000 0.000 0.000; H -0.479 0.050 -1.669; H 0.788 1.452 0.500; C -2.698 -2.104 0.956; C -2.837 -0.636 0.595; C -4.045 -0.007 1.261; O -1.699 0.095 1.003; H -2.558 -2.212 2.034; H -1.834 -2.549 0.455; H -3.586 -2.667 0.660; H -2.961 -0.555 -0.497; H -4.963 -0.513 0.956; H -3.951 -0.078 2.346; H -4.122 1.047 0.992"}}, {"species": "H", "name": "hydrogen atom", "formula": "H", "smiles": "[H]", "spin": "doublet", "⟨S²⟩_in_ωB97M-V": 0.75}], "run_times": ["search over shapes, conformers and spins, with the learned potential OrbMol-v2, 2 runs (14 to 15 atoms): 93 to 112 s each on 4 vCPUs (AMD EPYC).", "PBE0-D3(BJ) relaxations and vibrations, in the DFT code (15 atoms): 250 s on 8 vCPUs (AMD EPYC).", "single points in four functionals, with PBE0's charges and bond orders, in the DFT code (15 atoms): 89 s on 8 vCPUs (AMD EPYC).", "PBE0-D3(BJ) relaxations and vibrations, in the DFT code, 2 runs (1 to 14 atoms): 4 to 303 s each on 4 vCPUs (AMD EPYC, Intel Xeon).", "single points in four functionals, with PBE0's charges and bond orders, in the DFT code, 2 runs (1 to 14 atoms): 7 to 105 s each on 4 vCPUs (AMD EPYC, Intel Xeon).", "PBE0 single points without and with spin–orbit coupling, in the DFT code, 3 runs (1 to 15 atoms): 3 to 62 s each on 4 vCPUs (AMD EPYC).", "CCSD(T) in a triple-zeta basis, and MP2 in a quadruple-zeta one, in the DFT code, 2 runs (14 to 15 atoms): 106 to 394 s each on 16 vCPUs (AMD EPYC).", "CCSD(T) in a triple-zeta basis, and MP2 in a quadruple-zeta one, in the DFT code (1 atoms): 2 s on 4 vCPUs (AMD EPYC).", "PBE0-D3(BJ) single points of the two unrelaxed fragments, in the DFT code (14 atoms): 11 s on 4 vCPUs (AMD EPYC)."]}